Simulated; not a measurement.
{"formula": "V2MnAl", "space_group": "Immm", "property": "altermagnetism and spin splitting", "method": {"name": "r²SCAN", "program": "dft", "known_error": "Its classing of a given order agreed with a second analysis for all 137 antiferromagnets in our tests, so it is as sure as the calculated order and structure."}, "notes": ["In the calculated order, spins are opposed in all of the Mn–V pairs at 2.54 Å and in all of the V–V pairs at 2.61 Å. The real crystal's pattern can be another.", "The remaining notes are on the crystal's structure and ground state.", "r²SCAN can give a metal moments that are too large, or that the real one lacks, and can choose the wrong order."], "values": {"is_altermagnet": false, "largest_spin_moment_within_a_sphere_μB": 2.76}, "structure": {"cell": {"a": 3.06, "b": 4.208, "c": 8.484}, "sites": [["V", "4i", 0, 0, 0.2386], ["Mn", "2b", 0, 0.5, 0.5], ["Al", "2d", 0.5, 0, 0.5]], "relaxed_in": "r²SCAN", "starting_structure": "a calculated one from the Alexandria database"}, "ground_state": {"method": "r²SCAN", "program": "dft", "energy_above_hull_meV_per_atom": 53, "magnetic_order": "antiferromagnetic"}, "notes_on_the_results": {"notes": ["It isn't an altermagnet, since a translation takes one spin's atoms to the other's, which makes the two spins' bands the same at every k-point. None of the orders that were searched is one."]}}